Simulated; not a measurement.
{"formula": "BaRu2O6", "space_group": "Pbam", "property": "magnetic ordering temperature, exchange couplings and magnons", "method": {"name": "r²SCAN linear response, with a classical Monte Carlo", "program": "The DFT code and UppASD 6.0.2"}, "notes": ["The spins are turned slightly, with all the electrons free to relax, and the energy is mapped on E = −Σ J e·e over pairs of unit vectors, so a positive J favours parallel spins.", "The magnons are from linear spin-wave theory without anisotropy.", "The Curie–Weiss temperature is much rougher than an ordering temperature, and can have the wrong sign where couplings compete.", "A coupling's neighbours are the number of such pairs that an atom of its first site has, on average.", "With the same couplings, quantum spins S would have mean-field and Curie–Weiss temperatures (S + 1)/S times as large as these classical ones.", "The remaining notes are on the crystal's structure and ground state.", "r²SCAN can choose the wrong magnetic order, or give one to a crystal that really has none."], "caution": "Some of these results are doubtful; see the notes after them.", "structure": {"cell": {"a": 6.037, "b": 10.097, "c": 3.815}, "sites": [["Ba", "2a", 0, 0, 0], ["Ru", "4h", 0.0758, 0.3549, 0.5], ["O", "4g", 0.0846, 0.3519, 0], ["O", "4h", 0.1177, 0.7973, 0.5], ["O", "4h", 0.1935, 0.5357, 0.5]], "relaxed_in": "r²SCAN", "starting_structure": "a calculated one from the Open Quantum Materials Database"}, "values": {"neel_temperature_K": 582, "mean_field_temperature_K": 856, "curie_weiss_temperature_K": -797, "model_keeps_the_order": true, "magnon_bandwidth_meV": 201, "fastest_magnon_speed_km_per_s": 93, "slowest_magnon_speed_km_per_s": 53, "mean_spins_with_what_they_induce_μB": {"Ru": 2.25}, "chief_couplings": [{"pair": "Ru–Ru", "distance_Å": 3.07, "neighbours": 1, "spins": "opposed", "J_meV": -25.4}, {"pair": "Ru–Ru", "distance_Å": 3.69, "neighbours": 2, "spins": "opposed", "J_meV": -23.2}, {"pair": "Ru–Ru", "distance_Å": 3.81, "neighbours": 2, "spins": "opposed", "J_meV": -64.2}, {"pair": "Ru–Ru", "distance_Å": 5.9, "neighbours": 1, "spins": "opposed", "J_meV": -3.2}, {"pair": "Ru–Ru", "distance_Å": 6.04, "neighbours": 2, "spins": "parallel", "J_meV": 1.6}, {"pair": "Ru–Ru", "distance_Å": 6.4, "neighbours": 2, "spins": "parallel", "J_meV": 2.7}]}, "ground_state": {"method": "r²SCAN", "program": "dft", "energy_above_hull_meV_per_atom": 62, "magnetic_order": "antiferromagnetic"}, "notes_on_the_results": {"notes": ["In this calculation it is an insulator, with a gap of 0.46 eV. That is judged on a k-mesh, between whose points so narrow a gap may close.", "All of one atom's couplings add up to: Ru +221 meV. In such a sum each counts as positive where it favours this order. The model fades them out between 7 and 14 Å, and each sum is of the faded ones, though the chief couplings are given whole. In the model, parallel spins lie 214 meV per spin above this order, with the structure held.", "In the model this order is stable against every small turn, so no spiral, canting or other order lies lower.", "The response is on a k-mesh of 90 points, with a smearing of 0.05 eV.", "Moments on 4d and 5d elements, here Ru, often shrink when they're turned far, which this model leaves out.", "The remaining notes are on the crystal's structure and ground state.", "The crystal lies 62 meV per atom above another structure of this formula, one built by analogy with a form of SrRu₂O₆, in space group P-31m.", "Without a U, the gap in r²SCAN of a compound with moments on an open d shell can be several times too narrow.", "The ground state leaves out spin–orbit coupling, which is strong on Ru, and can change or remove the moments, and with them the order and any gap."]}, "run_times": {"this_property": ["r²SCAN single point (36 atoms, 36 k-points, spin-polarised, light settings): 16 s on 16 vCPUs (AMD EPYC).", "r²SCAN single point with exchange couplings (36 atoms, 90 k-points, spin-polarised): 6.4 min on 16 vCPUs (Intel Xeon).", "UppASD, classical Heisenberg Monte Carlo temperature scan with the model's ground state and spin waves (8 spins and 780 couplings per cell, supercells of some thousands of spins): 2.3 min on 2 vCPUs (AMD EPYC).", "Together these used 1.9 vCPU-hours."]}}